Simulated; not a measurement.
{"formula": "Sc11Pd4Zn9", "space_group": "Cmmm", "property": "plasma frequency and Fermi velocity", "method": {"name": "r²SCAN", "program": "The DFT code and BoltzTraP2 26.3.1", "known_error": "In our tests on 28 metals, its plasma frequencies missed the measured ones by 13% in the median and were mostly too high, most of all in the magnets Fe and FeSn, at 1.7 and 2.6 times the measured."}, "notes": ["BoltzTraP2 interpolated the bands from 4075 irreducible k-points. The sums over the Fermi surface are at 300 K, without spin–orbit coupling. The plasma frequency is Drude's, unscreened. All electrons are taken to have one mean free path λ, which isn't calculated. Correlations that make electrons heavier are left out."], "structure": {"cell": {"a": 13.246, "b": 19.697, "c": 3.358}, "sites": [["Sc", "2a", 0, 0, 0], ["Sc", "4g", 0.2649, 0, 0], ["Sc", "4i", 0, 0.1688, 0], ["Sc", "4i", 0, 0.3572, 0], ["Sc", "8p", 0.2415, 0.1712, 0], ["Pd", "8q", 0.1487, 0.4071, 0.5], ["Zn", "2c", 0.5, 0, 0.5], ["Zn", "8q", 0.1092, 0.261, 0.5], ["Zn", "8q", 0.1288, 0.0794, 0.5]], "relaxed_in": "r²SCAN", "starting_structure": "a calculated one from the Alexandria database"}, "values": {"plasma_frequency_eV": 3.11, "rms_fermi_velocity_1e5_m_per_s": 3.21, "resistivity_times_mean_free_path_1e-16_ohm_m2": 17.8, "lowest_plasma_frequency_eV": 2.33, "highest_plasma_frequency_eV": 4.1, "resistivity_times_mean_free_path_along_best_axis_1e-16_ohm_m2": 11.4, "resistivity_times_mean_free_path_along_worst_axis_1e-16_ohm_m2": 27.3}, "ground_state": {"method": "r²SCAN", "program": "dft", "energy_above_hull_meV_per_atom": 19, "magnetic_order": "none"}, "notes_on_the_results": {"notes": ["The plasma frequency is 4.10 eV along c, 2.60 along b and 2.33 along a, with a root mean square of 3.11. On their own k-mesh, these sums have 0.66 states per eV and atom at the Fermi level.", "The resistivity times λ is 11.4 × 10⁻¹⁶ Ω m² along c, 22.5 along b and 27.3 along a, with a harmonic mean of 17.8."]}, "run_times": {"this_property": ["r²SCAN single point with band energies, 16 runs (24 atoms, 108 k-points): from 25 s (bands at 36 k-points) to 3.1 min (bands at 815 k-points) on 16 vCPUs, summing to 26 min.", "BoltzTraP2, band interpolation and Boltzmann transport, 5 runs (24 atoms, 15 bands): from 3 s (36 irreducible k-points) to 14 s (1,498 irreducible k-points) on 4 vCPUs (Intel Xeon), summing to 33 s.", "BoltzTraP2, band interpolation and Boltzmann transport (24 atoms, 15 bands, 4,075 irreducible k-points): 54 s on 32 vCPUs (AMD EPYC).", "Together these used 7.5 vCPU-hours."]}}